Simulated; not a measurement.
{"step": "Al(CH3CH(CH2)CH3)(EtCp)* → Al(CH3CH(CH2)CH3)* + (EtCp)*", "abbreviations": {"CH3CH(CH2)CH3": "isobutyl, C4H9", "EtCp": "ethylcyclopentadienyl, C7H9"}, "face": "NiAl(110)", "about": "Part of a network of reactions for the thermal atomic layer deposition of NiAl on itself. The slab was cut from the crystal at rev-vdW-DF2's lattice (a = 2.881 Å), and is 6.2 Å thick, with its lowest 50% of atoms held and Al and Ni outermost. In rev-vdW-DF2 it had the lowest surface energy of 8 endings of 5 low-index faces that aren't polar, each in its smallest cell, at chemical potentials midway between those of the film's equilibria with its two neighbouring solids. In rev-vdW-DF2's tests of this slab with Cl, CO and an adatom, a finer k-mesh than the energies' moved an energy of adsorption by up to 0.02 eV (1.2%), a wider cell (where the site was the same) by 0.01 eV (1.1%), and more held layers by 0.04 eV (2.9%), where the percentages are of those energies' mean size.", "method": "Plane-wave PAW DFT in our DFT code. rev-vdW-DF2 made the structures and vibrations, from starts that learned potentials proposed, and r²SCAN+rVV10, optB88-vdW and RPBE are single points on those structures. optB88-vdW is close kin to rev-vdW-DF2, so their agreement shows little, and RPBE has no dispersion, so it binds large fragments too weakly. A star marks what is adsorbed. Each fragment is alone in its cell on a clean face, where a film that grows is crowded and rough. Energies are electronic, with no zero-point energy unless they say so. The slab is Al56Ni56, with its lowest 56 atoms held, in a cell of 1.64 nm² by 25 Å, with a dipole correction. Its k-mesh is 2×2 shifted for structures and 3×3 for energies, which are extrapolated from a Gaussian smearing of 0.2 eV. Each energy had a search for lower electronic states. rev-vdW-DF2's also tested for a magnet, and the other methods have spin only where it found one. Wavenumbers are with the slab held still, so by the reduced mass the stretch of a bond to one of its atoms is too low, by up to about half where that atom is much the lighter. Reactants and products are each at their lowest found, and apart, from runs that aren't among those timed here. Atoms count as bonded within 1.22 times the sum of their covalent radii plus 0.1 Å, and hollows of different stacking aren't told apart.", "search": "The learned potential PET-MAD began 32 scans, and refined the lowest, which it also tried at 24 other places. Another learned potential climbed from 32 copies of the lowest tops. DFT tried 2 of the lowest paths, and a lower one may exist. Moves between sites and conformers are taken to be faster than the step. One calculator jumped between all these structures, which is the likely cause of any warning on its trajectory's energy.", "known_errors": ["Against 15 barriers of small molecules on Ru, Rh, Ir and NiAl, derived from measurements (three are those of functionals that match molecular beams, one of them RPBE), the mean absolute error was 0.41 eV (46% of the mean size) in rev-vdW-DF2, 0.50 (55%) in r²SCAN+rVV10, 0.35 (39%) in optB88-vdW and 0.16 (18%) in RPBE. On average rev-vdW-DF2 put the 7 from the gas 0.56 eV (77%) too low, the 5 splittings on the surface 0.29 eV (31%) too low and the 3 recombinations 0.28 eV (22%) too high. In rev-vdW-DF2, 29 differences between them of over 0.2 eV (0.87 on average) were 58% off, and 86% had the right sign. So rev-vdW-DF2 missed our pass mark (0.2 eV and 25%, with differences under 50% off and 85% right in sign). RPBE met it. Trends between faces are barely tested. No measured case had a halogen, a precursor or a large ligand, or was on Mo or a silicide.", "In all 26 whole reactions that were checked against tabulated enthalpies (of metal halides, carbonyls and RuO₄), all four methods put the way from the gaseous precursor to the film too far uphill, by a mean 1.6 to 1.9 eV a molecule (47% to 57% of the mean size). Their spread doesn't show this error, and how it's shared among the steps is unknown.", "A random 162 steps were searched again on PET-MAD alone, about three times as hard and from another seed. In rev-vdW-DF2 its top was over 0.1 eV lower (about 14% of a typical barrier) in 24, and that much higher in 11. Only 10 of the lower ones were converged saddles that lead to the products, and those were at most 0.5 eV lower.", "As a test of the program alone, VASP made r²SCAN+rVV10 single points on the same structures for 1099 steps of smaller fragments without spin. Its barriers differed from our DFT code's by a mean 0.004 eV (0.6% of their mean size), and by at most 0.03."], "outcome": "The top is a saddle that was converged on DFT's forces, with a negative curvature along its mode. DFT relaxations from its two sides gave the structures before and after it. Those could stop at 0.05 eV/Å, so either may be a shelf and no true minimum.", "top_above_the_reactants_eV": {"rev-vdW-DF2": 0.39, "r²SCAN+rVV10": 0.25, "optB88-vdW": 0.53, "RPBE": 0.66, "range": "0.41 eV, 90% of their mean size (0.28 eV without RPBE)"}, "reaction_energy_eV": {"rev-vdW-DF2": -0.02, "r²SCAN+rVV10": -0.24, "optB88-vdW": 0.18, "RPBE": 0.05, "range": "0.42 eV, 343% of their mean size (0.42 eV without RPBE)", "signs": "differ"}, "rates": {"about": "By transition-state theory, at kT/h over the highest in free energy of the top and the two sides, with no tunnelling, diffusion or count of equivalent paths. Where two fragments meet, a constant is per site, and is to be multiplied by both coverages. The adsorbate's atoms vibrate harmonically on a rigid slab, with imaginary modes and those under 50 cm⁻¹ raised to that, which understates the entropy of what is loosely bound.", "°C": [200, 300, 400], "forward": {"rev-vdW-DF2_zero_point_change_to_the_top_eV": -0.03, "rev-vdW-DF2_prefactor_over_the_top_at_300_°C_per_s": "1.3e+12", "log10_rate_constant_per_s": {"rev-vdW-DF2": [8.2, 8.9, 9.4], "r²SCAN+rVV10": [9.8, 10.2, 10.5], "optB88-vdW": [6.7, 7.7, 8.4], "RPBE": [5.3, 6.5, 7.4], "range": [4.5, 3.7, 3.1], "range_without_RPBE": [3.1, 2.5, 2.1]}}, "backward": {"rev-vdW-DF2_zero_point_change_to_the_top_eV": -0.02, "rev-vdW-DF2_prefactor_over_the_top_at_300_°C_per_s": "3.5e+12", "log10_rate_constant_per_s": {"rev-vdW-DF2": [8.4, 9.1, 9.6], "r²SCAN+rVV10": [7.5, 8.4, 9.0], "optB88-vdW": [9.0, 9.6, 10.1], "RPBE": [6.2, 7.3, 8.1], "range": [2.8, 2.3, 2.0], "range_without_RPBE": [1.5, 1.2, 1.1]}}}, "in_rev-vdW-DF2": {"apart": {"Al(CH3CH(CH2)CH3)(EtCp)*": "Al to 2 Al and 2 Ni; C to 1 Al", "Al(CH3CH(CH2)CH3)*": "Al to 2 Al and 2 Ni", "(EtCp)*": "C to 1 Al; C to 1 Ni (×2); C to 1 Al and 1 Ni (×2)"}, "along_the_path": {"before": {"eV_against_the_top_on_the_structures_mesh": -0.22, "parting_Al1–C25_Å": 2.41, "bonded": "Al to 2 Al and 2 Ni; C to 1 Al and 1 Ni (×2); C to 1 Ni (×2); C to 1 Al"}, "top": {"eV_against_the_top_on_the_structures_mesh": 0.0, "parting_Al1–C25_Å": 3.08, "bonded": "Al to 2 Al and 2 Ni; C to 1 Ni (×3); C to 1 Al"}, "after": {"eV_against_the_top_on_the_structures_mesh": -0.3, "parting_Al1–C25_Å": 3.71, "bonded": "Al to 2 Al and 2 Ni; C to 1 Ni (×3)"}}, "at_the_top": {"bonds_to_the_slab_Å": {"Al1–Ni(s)": [2.36, 2.39], "Al1–Al(s)": [2.7, 2.82], "C23–Ni(s)": [2.25], "C25–Al(s)": [2.21], "C27–Ni(s)": [2.15], "C29–Ni(s)": [2.35]}, "own_bonds_Å": {"Al1–C2": 1.99, "C2–C5": 1.54, "C5–C7": 1.53, "C5–C11": 1.53, "C15–C19": 1.53, "C19–C22": 1.51, "C22–C23": 1.42, "C23–C25": 1.46, "C25–C27": 1.47, "C22–C29": 1.46, "C27–C29": 1.43}, "bader_charge_e": 0.02, "bader_charges_e": {"Al1": 1.51, "C2": -0.68, "C5": 0.09, "C7": 0.02, "C11": 0.01, "C15": 0.03, "C19": 0.04, "C22": -0.15, "C23": -0.12, "C25": -0.42, "C27": -0.14, "C29": -0.19}, "work_function_eV": {"clean": 4.87, "with_it": 4.08}, "d_band_centre_of_the_bonded_atoms_when_clean_eV": -1.54, "largest_move_of_a_slab_atom_Å": 0.24, "wavenumbers_cm-1": "55i 16 41 43 55 71 89 100 112 123 159 160 177 205 228 236 249 257 288 296 348 363 407 484 532 548 588 589 635 716 742 752 766 787 814 852 886 898 940 944 948 972 979 992 1003 1033 1041 1052 1155 1161 1164 1176 1182 1245 1264 1279 1290 1313 1316 1330 1348 1359 1364 1387 1401 1411 1427 1437 1441 1447 1451 1453 2772 2876 2898 2905 2917 2929 2933 2939 2971 2978 2995 2996 3000 3011 3027 3086 3098 3106", "structure_Å": "Al1 0.00 0.00 1.72; C2 -0.01 -0.21 3.70; H3 -0.96 0.20 4.09; H4 -0.08 -1.30 3.84; C5 1.19 0.34 4.48; H6 1.02 0.14 5.56; C7 2.49 -0.36 4.09; H8 3.34 -0.01 4.69; H9 2.41 -1.45 4.21; H10 2.74 -0.16 3.03; C11 1.33 1.86 4.32; H12 0.41 2.38 4.63; H13 1.53 2.12 3.26; H14 2.16 2.26 4.92; C15 -4.16 6.24 3.60; H16 -4.20 7.24 4.06; H17 -4.28 5.49 4.39; H18 -5.02 6.17 2.91; C19 -2.84 6.06 2.84; H20 -1.99 6.25 3.51; H21 -2.79 6.87 2.07; C22 -2.66 4.69 2.24; C23 -1.41 4.02 2.13; H24 -0.48 4.44 2.51; C25 -1.66 2.58 2.06; H26 -1.07 1.95 2.74; C27 -3.11 2.40 2.00; H28 -3.61 1.50 2.36; C29 -3.71 3.70 2.07; H30 -4.74 3.87 2.36; Al(s) -1.26 1.85 0.00; Al(s) 1.17 -1.59 -0.12; Ni(s) 1.12 0.96 -0.16; Ni(s) -1.24 -0.68 -0.17; Ni(s) -1.17 4.46 -0.06; Ni(s) -3.76 2.66 -0.03"}}, "notes": ["Whatever has over nine atoms other than H is in a wider cell than the rest. Each energy is taken against its own cell's clean slab."], "run_times": ["a search for a fragment's poses with the learned potential PET-MAD (142 atoms): 1,389 s on 16 vCPUs (AMD EPYC).", "a search for a step's saddles with the learned potential PET-MAD (142 atoms): 2,042 s on 16 vCPUs (AMD EPYC).", "rev-vdW-DF2 search for a saddle and its ends in our DFT code, with the learned potential PET-MAD choosing the steps, 2 runs (142 atoms): 1,159 to 1,645 s each on 16 vCPUs (AMD EPYC, Intel Xeon).", "rev-vdW-DF2 relaxation of a slab in our DFT code (112 atoms): 39 s on 16 vCPUs (AMD EPYC).", "rev-vdW-DF2 single point on a slab in our DFT code, with a search for lower electronic states, 3 runs (112 to 142 atoms): 30 to 360 s each on 16 vCPUs (AMD EPYC).", "r²SCAN+rVV10 single point on a slab in our DFT code, with a search for lower electronic states, 2 runs (112 to 142 atoms): 181 to 361 s each on 16 vCPUs (AMD EPYC, Intel Xeon).", "optB88-vdW single point on a slab in our DFT code, with a search for lower electronic states, 2 runs (112 to 142 atoms): 49 to 95 s each on 16 vCPUs (AMD EPYC).", "RPBE single point on a slab in our DFT code, with a search for lower electronic states, 2 runs (112 to 142 atoms): 39 to 162 s each on 16 vCPUs (AMD EPYC, Intel Xeon).", "searches for saddles and their ends with a learned potential, and not DFT (142 atoms): 23 s on one shared H100.", "rev-vdW-DF2 force constants of an adsorbate by finite differences in our DFT code, 5 runs (142 atoms): 948 to 3,916 s each on 16 vCPUs (AMD EPYC, Intel Xeon)."]}